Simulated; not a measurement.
{"formula": "Ti6GaSn", "space_group": "Pm-3", "property": "electric field gradients and quadrupole couplings", "method": {"name": "r²SCAN", "program": "dft", "known_error": "In our tests on 74 crystals, none a known magnet or with a U, 83 quadrupole couplings lay typically 10% from the measured ones, but small ones can be far off, and in four salts with nearly degenerate d orbitals Fe's Mössbauer splittings were mostly 1.6 to 3 times too large."}, "notes": ["The gradients are for atoms at rest. Vzz is the tensor's principal value of largest size. A coupling is the size of eQVzz/h, for the isotope's tabulated quadrupole moment Q (Stone, IAEA, INDC(NDS)-0833, 2021).", "Spin–orbit coupling is left out, which can move the gradients at and beside Sn. In our tests it moved some heavy elements' by next to nothing, and Bi's in Bi₂Se₃ by over half.", "The gradients are those of the magnetic state, whose order, uneven filling of the orbitals or slight distortion can give a site a gradient or an asymmetry that the structure's symmetry forbids. Where it makes a site's atoms differ, the largest is given. An NQR line leaves out the hyperfine field of that order, which would split it.", "The remaining notes are on the crystal's structure and ground state.", "r²SCAN can give a metal moments that are too large, or that the real one lacks, and can choose the wrong order."], "caution": "Some of these results are doubtful; see the notes after them.", "values": {"sites": {"Ti": {"Vzz_1e21_V_per_m2": -0.51, "asymmetry": 0.89, "Vzz_axis": "along ⟨100⟩", "isotope": "49Ti", "quadrupole_coupling_size_MHz": 3.06, "highest_NQR_line_MHz": 0.599}, "Ga": {"Vzz_1e21_V_per_m2": 0.0}, "Sn": {"Vzz_1e21_V_per_m2": 0.0}}}, "structure": {"cell": {"a": 5.19}, "sites": [["Ti", "6f", 0.2439, 0, 0.5], ["Ga", "1a", 0, 0, 0], ["Sn", "1b", 0.5, 0.5, 0.5]], "relaxed_in": "r²SCAN", "starting_structure": "a calculated one from the Open Quantum Materials Database"}, "ground_state": {"method": "r²SCAN", "program": "dft", "energy_above_hull_meV_per_atom": 26, "magnetic_order": "ferromagnetic", "kind_of_order_is_decided_in_this_method": false}, "notes_on_the_results": {"notes": ["Where the asymmetry is near 1, Vzz's sign and axis say little.", "The remaining notes are on the crystal's structure and ground state.", "The magnetic order is undecided, since the lowest states are too close to rank with confidence."]}, "run_times": {"this_property": ["r²SCAN single point with electric field gradients, 4 runs (8 atoms, spin-polarised): from 19 s (1,372 k-points) to 57 s (2,662 k-points) on 16 vCPUs (Intel Xeon), summing to 2.5 min."]}}